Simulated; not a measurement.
{"formula": "NdC6N9", "space_group": "Cmcm", "property": "effective masses", "method": {"name": "r²SCAN without spin–orbit coupling or phonons, as the bare bands' conductivity masses, averaged over each edge's carriers at 300 K", "program": "Our DFT code and BoltzTraP2 26.3.1"}, "notes": ["A carrier's mass is the harmonic mean over directions.", "The distance to the next band is the least at one k-point, among the states within 0.1 eV of the edge.", "Real 4f levels, which are left out, can lie within the gap, and then take the place of a band edge.", "The remaining notes are on the crystal's structure and ground state.", "Nd is calculated as trivalent, with its 4f electrons held in the core, so their moment and levels are left out. Its PAW file is pslibrary's, regenerated with an added f projector that was set by agreement with VASP.", "The gap in r²SCAN is usually too narrow, but the 4f levels that are left out, above all Pr's and Tb's, can really lie inside a wide gap, and make the real one narrower still."], "caution": "Some of these results are doubtful; see the notes after them.", "values": {"electron_mass_mₑ": 1.4, "electron_masses_by_direction_mₑ": {"along c": 1.0, "along b": 1.2, "along a": 3.3}, "electron_density_of_states_mass_mₑ": 2.0, "effective_density_of_conduction_states_at_300_K_per_cm3": 7.1e+19, "conduction_bottom_at": "Γ", "distance_to_the_next_conduction_band_eV": 0.45, "hole_mass_mₑ": 8.8, "hole_masses_by_direction_mₑ": {"along c": 5.9, "along a": 6.6, "along b": 50}, "hole_density_of_states_mass_mₑ": 9.8, "effective_density_of_valence_states_at_300_K_per_cm3": 7.7e+20, "valence_top_at": "Γ", "distance_to_the_next_valence_band_eV": 0.0}, "structure": {"cell": {"a": 7.855, "b": 11.582, "c": 10.272}, "sites": [["Nd", "4c", 0, 0.2138, 0.25], ["C", "8g", 0.1425, 0.9144, 0.25], ["C", "16h", 0.1435, 0.3554, 0.5499], ["N", "4c", 0, 0.9713, 0.25], ["N", "8f", 0, 0.3419, 0.011], ["N", "8g", 0.2255, 0.3686, 0.25], ["N", "16h", 0.2218, 0.1361, 0.0964]], "relaxed_in": "r²SCAN", "starting_structure": "a measured one from the Crystallography Open Database"}, "ground_state": {"method": "r²SCAN", "program": "our DFT code", "energy_above_hull_meV_per_atom": 279, "magnetic_order_without_4f_moments": "none"}, "notes_on_the_results": {"on_the_method": {"known_error": "We have no test on bands as narrow as its holes', whose masses depend strongly on the functional, and whose real carriers often hop as small polarons."}}, "run_times": {"this_property": ["Our DFT code, r²SCAN single point with band energies, 5 runs (32 atoms, 24 k-points): from 12 s (bands at 32 k-points) to 36 s (bands at 320 k-points) on 16 vCPUs (AMD EPYC), summing to 2.2 min.", "Our DFT code, r²SCAN single point with band energies (32 atoms, 24 k-points, bands at 1 k-point): 11 s on 4 vCPUs (AMD EPYC).", "BoltzTraP2, band interpolation and Boltzmann transport (32 atoms, 6 bands, 339 irreducible k-points): 4 s on 4 vCPUs (AMD EPYC).", "Together these used 36 vCPU-minutes."]}}